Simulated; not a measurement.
{"formula": "Li2GeO3", "space_group": "Cmc2_1", "property": "relaxed structure and ground state", "method": {"name": "HSEsol", "program": "dft", "in_general": "The crystal is relaxed with density functional theory in a plane-wave PAW code, using HSEsol, a hybrid of PBEsol with a quarter of exact exchange at short range, with spin. DFT starts from a learned potential's guess (PET-MAD or PET-OMat) where that lies near the starting structure, and from the starting structure too where the guess goes far. A few collinear magnetic orders are tried wherever a moment survives, and the relaxation keeps the starting symmetry unless such an order lowers it. All this is at 0 K, for perfectly ordered crystals, without zero-point energy, spin–orbit coupling, a Hubbard U or long-range dispersion forces. Here r²SCAN relaxes each crystal first and searches its magnetic orders. HSEsol then relaxes it again on a coarser k-mesh, and its energy is corrected to the usual mesh by the change that r²SCAN shows between the two. In HSE06, where we tested it, that leaves an error of about 2 meV per atom in an insulator, and up to 20 in a metal. Where both functionals give a crystal no moments and a gap of over 0.15 eV, and r²SCAN shows that the coarser mesh displaces its structure, that is corrected in the same way.", "caveats": ["HSEsol keeps HSE06's screening length, which HSE06's authors chose partly by its agreement with 13 solids' measured band gaps, and this crystal may have been among them."]}, "values": {"volume_Å3_per_atom": 10.35, "density_g_per_cm3": 3.6, "formation_energy_eV_per_atom": -2.086, "band_gap_eV": 5.73, "least_direct_gap_eV": 5.79, "magnetic_order": "none"}, "structure": {"cell": {"a": 9.54, "b": 5.417, "c": 4.806}, "sites": [["Li", "8b", 0.176, 0.1577, 0], ["Ge", "4a", 0, 0.3209, 0.4917], ["O", "4a", 0, 0.3663, 0.8629], ["O", "8b", 0.1529, 0.1815, 0.3981]], "relaxed_in": "HSEsol", "starting_structure": "a measured one from the Crystallography Open Database", "before_relaxation": {"space_group": "Cmc2_1", "cell": {"a": 9.634, "b": 5.481, "c": 4.843}, "sites": [["Li", "8b", 0.1758, 0.156, 0], ["Ge", "4a", 0, 0.3218, 0.4847], ["O", "4a", 0, 0.3685, 0.855], ["O", "8b", 0.1522, 0.1827, 0.3933]]}}, "measured": ["Measured at an unlisted temperature: a = 9.634 Å, b = 5.481 Å and c = 4.843 Å (Zeitschrift für Kristallographie 154, 77, 1981; COD 8103600). The relaxed volume is 2.9% smaller. In the measured cell, the relaxed fractional coordinates put every atom within 0.03 Å of its measured place."], "notes_on_the_results": {"notes": ["Relaxed Li₂GeO₃: space group Cmc2_1, 12 atoms in the primitive cell, 10.35 Å³ per atom, 3.60 g/cm³", "Neighbours: Li has 4 O (2 at 1.91, 1 at 1.93 and 1 at 2.13 Å) [LiO₄ tetrahedron, uneven bonds, angles 100 to 118°]. Ge has 4 O (2 at 1.70 and 2 at 1.80 Å) [GeO₄ tetrahedron, angles 102 to 118°]. O1 has 2 Ge at 1.80 Å (118° apart) and 2 Li at 2.13 Å. O2 has 1 Ge at 1.70 Å and 3 Li (2 at 1.91 and 1 at 1.93 Å). The shortest Li–Li distance is 2.95 Å, Li–Ge 3.03 Å and Ge–Ge 3.09 Å.", "Formation energy: −2.086 eV per atom, from bcc Li (space group Im-3m), Ge (space group Fd-3m) and O₂ molecules.", "Magnetism: no moments.", "r²SCAN had relaxed the crystal to 10.56 Å³ per atom.", "Band gap (HSEsol): 5.73 eV, indirect, from a point near k = (0, 0, 0.48) to Γ. The least direct gap is 5.79 eV, at Γ. On this structure r²SCAN's gap is 4.65 eV, and its least direct gap is 4.74 eV. Here k is in the reciprocal axes of the conventional cell."]}, "run_times": {"this_calculation": ["r²SCAN single point, 4 runs (12 atoms): from 6 s (36 k-points) to 34 s (96 k-points, spin-polarised) on 4 vCPUs (Intel Xeon), summing to 87 s.", "r²SCAN relaxation (12 atoms, 96 k-points, 5 steps): 36 s on 4 vCPUs (Intel Xeon).", "HSEsol relaxation (12 atoms, 36 k-points, 4 steps): 84 s on 16 vCPUs (Intel Xeon).", "r²SCAN single point with band energies, 3 runs (12 atoms, 96 k-points): from 11 s (bands at 17 k-points) to 53 s (bands at 101 k-points) on 4 vCPUs (Intel Xeon), summing to 75 s.", "HSEsol single point with band energies (12 atoms, 48 k-points, bands at 3 k-points): 20 s on 16 vCPUs (Intel Xeon).", "Together these used 41 vCPU-minutes."]}}